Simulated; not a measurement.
{"formula": "Sr2InTaO6", "space_group": "C2/m", "property": "pair of antisites", "of": {"defect": "In and Ta on each other's sites", "charge": 0}, "method": {"name": "r²SCAN supercell, relaxed in a fixed cell", "program": "dft", "known_error": "It wasn't checked against measurement; in our tests larger cells changed it by up to 0.52 eV, and may change it by more where the two atoms aren't neighbours or leave their sites."}, "notes": ["Two nearby atoms of unlike elements, from among In, Sr and Ta, were exchanged in a supercell of 60 atoms that repeats every 10.0 Å, and all atoms were relaxed in the fixed cell.", "Only the neutral defect was calculated, though in a crystal with a gap a charged one may cost less.", "The values leave out spin–orbit coupling.", "The remaining notes are on the crystal's structure and ground state.", "In a wide-gap oxide of Ti, V, Nb, Ta, Mo or W, the gap in r²SCAN is typically 0 to 15% below the measured edge of absorption, by our tests."], "values": {"energy_to_exchange_two_nearby_atoms_eV": 1.05}, "structure": {"cell": {"a": 9.923, "b": 5.746, "c": 5.785, "beta": 125.39}, "sites": [["Sr", "4i", 0.2495, 0, 0.7412], ["In", "2a", 0, 0, 0], ["Ta", "2d", 0, 0.5, 0.5], ["O", "4i", 0.261, 0, 0.1848], ["O", "8j", 0.0415, 0.2585, 0.3029]], "relaxed_in": "r²SCAN", "starting_structure": "a calculated one from the Materials Project"}, "ground_state": {"method": "r²SCAN", "program": "dft", "energy_above_hull_meV_per_atom": 0, "magnetic_order": "none"}, "notes_on_the_results": {"notes": ["The cheapest pair is In–Ta (4.04 Å), whose exchange takes 1.05 eV.", "The mean distance to the atoms that were nearest to each site goes from 2.15 to 2.00 Å with Ta on In's site (6 O) and from 1.99 to 2.13 Å with In on Ta's site (6 O).", "The crystal's gap in r²SCAN is 4.68 eV, and the swap leaves 2.0 empty states in it, about 4.4 eV above the valence band. Its filled levels lie up to about 0.3 eV above the valence band.", "A learned potential (PET-OMat) gave DFT its first guesses, and found no other low minimum by pushing the atoms around this pair, leaving aside any in which it goes back. Also relaxed: In–Ta (4.08 Å), 0.01 eV higher. Further pairs were relaxed only with that potential, which puts In–Sr (3.50 Å), In–Sr (3.56 Å), In–Sr (3.52 Å) and 3 more higher, though it can misrank them."]}, "run_times": {"this_property": ["The learned potential PET-OMat, relaxations of a supercell with an antisite pair (60 atoms, 8 defect positions): 68 s on 16 vCPUs (AMD EPYC).", "r²SCAN relaxation in a fixed cell, 3 runs (60 atoms, 8 k-points, 5 steps): 20 to 22 s each on 16 vCPUs (AMD EPYC), summing to 62 s.", "r²SCAN single point, 6 runs (60 atoms): from 19 s (8 k-points, spin-polarised) to 34 s (3×3×3 k-mesh) on 16 vCPUs (AMD EPYC), summing to 2.6 min.", "r²SCAN single point, 2 runs (10 atoms): 9 s (48 k-points) and 17 s (162 k-points) on 4 vCPUs (AMD EPYC).", "Together these used 79 vCPU-minutes.", "Its runs, timed or not, include those on the perfect crystal."]}}